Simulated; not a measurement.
{"formula": "K2SO4", "space_group": "Pnma", "property": "relaxed structure and ground state", "method": {"name": "PBEsol", "program": "dft", "in_general": "The crystal is relaxed with density functional theory in a plane-wave PAW code, using PBEsol, a GGA functional, with spin. DFT starts from a learned potential's guess (PET-MAD or PET-OMat) where that lies near the starting structure, and from the starting structure too where the guess goes far. A few collinear magnetic orders are tried wherever a moment survives, and the relaxation keeps the starting symmetry unless such an order lowers it. All this is at 0 K, for perfectly ordered crystals, without zero-point energy, spin–orbit coupling, a Hubbard U or long-range dispersion forces."}, "structure": {"cell": {"a": 7.451, "b": 5.747, "c": 10.052}, "sites": [["K", "4c", 0.009, 0.25, 0.2012], ["K", "4c", 0.3291, 0.25, 0.9129], ["S", "4c", 0.2687, 0.25, 0.5803], ["O", "4c", 0.1993, 0.25, 0.4404], ["O", "4c", 0.4679, 0.25, 0.5811], ["O", "8d", 0.2002, 0.0378, 0.6496]], "relaxed_in": "PBEsol", "starting_structure": "a measured one from the Crystallography Open Database", "before_relaxation": {"space_group": "Pnma", "cell": {"a": 7.478, "b": 5.77, "c": 10.071}, "sites": [["K", "4c", 0.0109, 0.25, 0.2045], ["K", "4c", 0.326, 0.25, 0.9106], ["S", "4c", 0.267, 0.25, 0.5801], ["O", "4c", 0.2024, 0.25, 0.4415], ["O", "4c", 0.4632, 0.25, 0.5838], ["O", "8d", 0.1983, 0.0412, 0.6478]]}}, "values": {"volume_Å3_per_atom": 15.37, "density_g_per_cm3": 2.69, "formation_energy_eV_per_atom": -1.963, "band_gap_eV": 5.42, "least_direct_gap_eV": 5.42, "magnetic_order": "none"}, "measured": ["Measured at 296 K: a = 7.478 Å, b = 5.770 Å and c = 10.071 Å (Ojima et al., Acta Crystallographica B, 1995; COD 2101318). The relaxed volume is 0.9% smaller. In the measured cell, the relaxed fractional coordinates put every atom within 0.05 Å of its measured place."], "notes_on_the_results": {"notes": ["Relaxed K₂SO₄: space group Pnma, 28 atoms in the primitive cell, 15.37 Å³ per atom, 2.69 g/cm³", "Neighbours: K1 has 9 O at 2.71 to 3.12 Å. K2 has 10 O at 2.69 to 3.13 Å [1 more O at 3.49 Å]. S has 4 O (1 at 1.48, 2 at 1.49 and 1 at 1.50 Å). O1 has 1 S at 1.50 Å and 5 K at 2.71 to 3.13 Å. O2 has 1 S at 1.48 Å and 4 K (1 at 2.69, 1 at 2.85 and 2 at 3.12 Å). O3 has 1 S at 1.49 Å and 5 K at 2.72 to 3.09 Å. The shortest K–S distance is 3.28 Å and K–K 3.75 Å.", "Formation energy: −1.963 eV per atom, from bcc K (space group Im-3m), orthorhombic S₈ (space group Fddd) and O₂ molecules.", "Magnetism: no moments survive from a start with parallel spins.", "Band gap (PBEsol): 5.42 eV, direct, at Γ."]}, "run_times": {"this_calculation": ["PBEsol single point, 2 runs (28 atoms): 16 s (90 k-points) and 38 s (24 k-points, spin-polarised) on 4 vCPUs (AMD EPYC).", "PBEsol relaxation (28 atoms, 24 k-points, 6 steps): 43 s on 4 vCPUs (AMD EPYC).", "PBEsol single point with band energies (28 atoms, 24 k-points, bands at 57 k-points): 9 s on 16 vCPUs (AMD EPYC).", "PBEsol single point with band energies (28 atoms, 24 k-points, bands at 14 k-points): 38 s on 4 vCPUs (Intel Xeon).", "Together these used 11 vCPU-minutes."]}}